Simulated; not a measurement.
{"formula": "Pb3O2(TeO3)", "space_group": "Cmc2_1", "property": "relaxed structure and formation energy", "method": {"name": "r²SCAN+rVV10", "program": "dft", "known_error": "On layered crystals in our tests, it missed measured formation enthalpies by 0.08 eV per atom and volumes by 1.9% on average. Its competing phases and elements may have used any of our builds. Put on one zero, their energies agreed within 0.13 meV per atom in nine of ten, but about one magnetic run in fifty ended in another state."}, "notes": ["A learned potential took the relaxation's first steps, and DFT finished it. No distortion of lower symmetry was looked for, except any that an order of spins or orbitals brings, so the crystal may be unstable against one.", "The values with spin–orbit coupling rest on a further run, with no atom moved. All the others leave it out. In our tests on four compounds of Pb, formation energies lay 0.12 eV per atom below measured enthalpies on average without the coupling, and 0.03 below with it.", "The hull is built from a list of measured and predicted phases of these elements, in the same method. Most of those were relaxed by a learned potential and then loosely by DFT, which in a few left the potential's cell as it was.", "Without spin–orbit coupling, which lowers free atoms of Tl, Pb, Bi and Po, the cohesive energy is too high.", "A label such as Pb1 counts that element's sites, in the structure's order.", "The formation energy is relative to fcc Pb, trigonal Te and O₂ molecules.", "Our list of phases has no other structure of this formula, so none was compared.", "The gap in r²SCAN+rVV10 is typically 20 to 30% too narrow, by our tests."], "structure": {"cell": {"a": 10.808, "b": 10.9, "c": 5.742}, "sites": [["Pb", "4a", 0, 0.1166, 0], ["Pb", "8b", 0.2404, 0.1116, 0.4913], ["Te", "4a", 0, 0.3737, 0.5546], ["O", "4a", 0, 0.2149, 0.4341], ["O", "8b", 0.1314, 0.004, 0.2242], ["O", "8b", 0.1332, 0.4394, 0.3849]], "relaxed_in": "r²SCAN+rVV10", "before_relaxation": {"source": "a guess, made by putting other elements into another crystal's structure, and relaxing or resizing it with learned potentials", "space_group": "Cmc2_1", "cell": {"a": 10.87, "b": 11.153, "c": 5.847}, "sites": [["Pb", "4a", 0, 0.1146, 0], ["Pb", "8b", 0.2418, 0.107, 0.4837], ["Te", "4a", 0, 0.3714, 0.5431], ["O", "4a", 0, 0.2172, 0.4163], ["O", "8b", 0.1325, 0.0049, 0.2161], ["O", "8b", 0.1331, 0.4391, 0.3806]]}}, "values": {"formation_energy_eV_per_atom": -1.27, "energy_above_hull_meV_per_atom": 4, "cohesive_energy_eV_per_atom": 4.17, "band_gap_eV": 2.7, "gap_is_direct": false, "least_direct_gap_eV": 2.72, "density_g_per_cm3": 8.14, "volume_Å3_per_atom": 18.79, "magnetic_order": "none", "formation_energy_with_spin_orbit_eV_per_atom": -1.18, "band_gap_with_spin_orbit_eV": 2.68, "least_direct_gap_with_spin_orbit_eV": 2.7, "dimensions_of_bonding": 2, "is_polar": true, "nearest_neighbours_Å": {"Te–O": 1.86, "Pb–O": 2.18}, "neighbours": {"Pb1": "5 O (2 at 2.28, 2 at 2.50 and 1 at 2.71 Å)", "Pb2": "5 O (3 at 2.18 to 2.40 and 2 at 2.70 to 2.85 Å)", "Te": "3 O (1 at 1.86 and 2 at 1.88 Å) [TeO₃ trigonal pyramid]", "O1": "1 Te at 1.86 Å and 3 Pb (1 at 2.71 and 2 at 2.85 Å)", "O2": "4 Pb at 2.18 to 2.50 Å", "O3": "1 Te at 1.88 Å and 2 Pb at 2.40 and 2.70 Å"}, "shortest_distances_of_other_pairs_Å": {"Pb–Pb": 3.6}, "lowest_mixture_of_other_formulas": [{"formula": "Pb5TeO8", "space_group": "P2_1/c", "share_of_atoms": 0.778, "formation_energy_eV_per_atom": -1.314, "structure_is_from": "the Materials Project"}, {"formula": "PbTeO3", "space_group": "P4_1", "share_of_atoms": 0.185, "formation_energy_eV_per_atom": -1.265, "structure_is_from": "the Materials Project"}, {"formula": "PbTe", "space_group": "Fm-3m", "share_of_atoms": 0.037, "formation_energy_eV_per_atom": -0.489, "structure_is_from": "the Materials Project"}], "energy_above_that_mixture_meV_per_atom": 4}, "measured": ["Measured on Pb3TeO5 (cubic): density 6.48 g/cm³ (powder).", "Measured on Pb3TeO5 (cubic): density 6.65 g/cm³ (powder, calculated from X-ray cell)."], "notes_on_the_results": {"notes": ["Through its 5 O, Pb1 shares edges with 6 Pb, and corners with 2 Pb (Pb–O–Pb 113°) and 1 Te. Through its 5 O, Pb2 shares edges with 4 Pb, and corners with 2 Pb (Pb–O–Pb 113 to 131°) and 3 Te. Through its 3 O, Te shares corners with 7 Pb.", "The strongest bonds, judged by their lengths, form layers, and the shortest contact between those is Pb–O at 2.71 Å. The longer bonds between the layers would make it count as three-dimensional if all were about 0.1 Å shorter, so calling it layered says little about how firmly the layers hold.", "The relaxed crystal is itself among the listed phases, one built by analogy with a form of Pb₃SeO₅.", "No moments survive from a start with parallel spins.", "The band gap is indirect, from Γ to a point near k = (0, 0, 0.3). The least direct gap lies at a point near k = (0, 0, 0.3). Here k is in the reciprocal axes of the conventional cell."]}, "run_times": {"relaxation_and_ground_state": ["The learned potential PET-MAD, first guess at the structure, which DFT may not use (18 atoms): 12 s on 4 vCPUs (AMD EPYC).", "r²SCAN+rVV10 single point, 2 runs (18 atoms): 22 s (16 k-points) and 51 s (32 k-points, spin-polarised) on 4 vCPUs (Intel Xeon).", "r²SCAN+rVV10 relaxation, 2 runs (18 atoms): 11 s (120 k-points, 2 steps) and 12 s (32 k-points, 9 steps) on 16 vCPUs (AMD EPYC).", "r²SCAN+rVV10 single point with band energies, 2 runs (18 atoms, 36 k-points): 7 s (bands at 30 k-points) and 10 s (bands at 53 k-points) on 16 vCPUs (AMD EPYC).", "r²SCAN+rVV10+SOC single point with band energies (18 atoms, 16 k-points, bands at 12 k-points): 13 s on 16 vCPUs (AMD EPYC).", "Together these used 20 vCPU-minutes."]}}